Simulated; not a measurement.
{"defect": "a dangling bond on Si, backed by three Si (a centre of the Pb family)", "passivant": "F", "place": "0.6 Å into the Si from interface 4, the lower (110) face of Si under SiO₂", "stack": "HfO₂/SiO₂ on Si(110)", "series": ["one dangling bond's passivants (at H120, a dangling bond on Si, backed by three Si (a centre of the Pb family)) in a stack of HfO₂/SiO₂ on Si(110), by the passivant", "F on the dangling bonds in a stack of HfO₂/SiO₂ on Si(110)"], "model": "The clean cell has 290 atoms and is 10.9 × 11.5 Å in the plane. It repeats 15 Å of Si, 5 Å of amorphous SiO₂, 10 Å of amorphous HfO₂ and 5 Å of amorphous SiO₂, with no vacuum. The cell is a periodic stack of 15 Å of Si(110), at its own r²SCAN lattice in the plane, and 10 Å of amorphous HfO₂, of about 8.9 g/cm³, with 5 Å of amorphous SiO₂ between them on each side. The channel's two faces have 20 Si–O and 4 Si–H bonds. The film has just enough oxygen to close every shell. The learned potentials NEP89 and PET-MAD melted the film and cooled it over about 160 ps, with restraints that kept the faces' chosen bonds, the layers and a small dipole, and kept it from crystallising. It was chosen from several such quenches for a clean gap and a weak field in the channel, in r²SCAN. r²SCAN made and undid 24 defects in it, to let it settle, and relaxed its atoms and its period. A real interface has many local structures, and this is only one model.", "method": "Plane-wave PAW DFT in our DFT code, with waves that fade out about a cutoff of 510 eV and end at 561, the one k-point (¼, ¼, ¼) and 0.01 eV of Gaussian smearing. The meta-GGA r²SCAN and the screened hybrid HSE06 each relaxed all the atoms, at a fixed lattice. The learned potential PET-MAD, which knows no charge, relaxed 10 starts of the bare defect and 40 with the passivant, and proposed their forms. Rough neutral single points, and then the relaxed states' orbitals, suggested which charges could be stable with the Fermi level between about -1.6 and 2.7 eV on HSE06's scale below. No charge past ±4 was tried, nor past ±2 in a cell that differs from the clean one only by an O atom or an added H. r²SCAN relaxed the likeliest forms, and any that were built by rule, with the charge +1, 0 or −1 when bare and 0, −1 or −2 with the passivant. In each charge that the passivated one held, it also relaxed any new form among the lowest two that another learned potential found from those forms and 32 or more distortions. For the passivated defect that search had two rounds, whose starts and forms are counted together, repeats included. The second had more and other distortions, and handed up to twice as many forms to r²SCAN. HSE06 relaxed the lowest of them, and further starts. Each charge's lowest state was then solved again with a free spin and a search for lower electronic states. A charge counts only if it stays at the defect, and its periodic images are removed by this study's own solution of Komsa and Pasquarello's model for layered dielectrics. The single points are only of the charges that HSE06 holds. So small a cell can't show a shallow level. A layer's band edges are calculated apart, in the same functional on a k-mesh, and lined up by the potential at its inner atoms. They are the bulk material's, and lack a thin layer's confinement, though a monolayer's are those of the lone sheet. A crystal's have r²SCAN's shift from spin–orbit coupling, which nothing else has, and a glass's lie in the tails of its bands. No energy has vibrations or temperature.", "known_errors": "Against 10 measured activation energies of H₂'s reaction with dangling bonds and of the H's loss, with zero-point terms, HSE06 was 0.35 eV off on average (16% of their size). That missed our marks, but beat predicting no change between like cases. The others' mean misses were: HISS 0.36 eV (17%), r²SCAN 0.39 eV (18%). At the Si and Ge of a channel, its barriers counted from H₂ in the gas were on average 0.33 eV too low (21%), and its energies to free an H atom 0.48 eV too high (18%). Some of the measured barriers count from H₂ dissolved in the oxide, which could move that first error by 0.1 eV (6%) either way. Those are all in Si, SiGe, SiC or SiO₂, and no other material's, passivant's or step's energy was checked. r²SCAN's anharmonic X–H stretches were on average 2.6% from 12 measured ones, some of them on free surfaces. That failed our check, as it did no better between like cases than predicting no change. Against 10 measured levels of dangling bonds at Si and SiC under SiO₂, HSE06 was 0.58 eV off on average (28% of the gap). That failed our check, as it did no better between like cases than predicting no change. On Si its +1/0 levels were on average 0.31 eV too low (28%), and its 0/−1 levels 0.13 eV too high (12%). On SiC those of a C adatom over a second-layer C, which may not be the measured centre, were 2.01 eV too high (62%). Against 46 measured levels of main-group defects in bulk crystals, placed in the middle of such stacks' channels, HSE06 gave a value for 43, and was 0.13 eV off on average (7% of the gap). That missed our marks, but beat predicting no change between like cases. Against 24 measured levels of transition metals placed likewise, HSE06 was 0.18 eV off on average (13% of the gap). That passed our check. Against 9 measured levels in insulators, which are less surely assigned, HSE06 gave a value for 7, and was 0.54 eV off on average (8% of the insulator's calculated gap), mostly too low. That missed our marks, but beat predicting no change between like cases. Against 36 measured valence offsets at insulators, HSE06 was 0.73 eV off on average (36% of their size), mostly too low. That missed our marks, but beat predicting no change between like cases. HSE06's isotropic hyperfine couplings were a median of 22% from 9 measured ones. That missed our marks, but beat predicting no change between like cases. This stack's HSE06 barrier for holes from Si into amorphous SiO₂, as a mean over its interfaces, is 0.91 eV (20%) under the median of 4 laboratories' measurements. This stack's HSE06 barrier for holes from amorphous HfO₂ into amorphous SiO₂, as a mean over its interfaces, is 0.26 eV (25%) under the median of 2 laboratories' measurements. This stack's HSE06 barrier for electrons from the valence edge of Si into amorphous SiO₂, as a mean over its interfaces, is 0.33 eV (8%) under the median of 2 laboratories' measurements. A 4×4 k-mesh moved r²SCAN's formation energies of seven defects by up to 0.03 eV (about 1%) in a stack on Si that is 12 Å wide, and a Si vacancy's by 0.18 eV (about 5%) in one of 11 Å. The search for forms had one round unless the method says two, and it can miss a lower one, above all in a glass. After one round, a harder search put some charge over 0.1 eV lower in r²SCAN in 18 of 70 random defects, by 0.55 eV on average (19% of those formation energies) and up to 1.3. After two, a third round did so in 8 of 50 others, by 0.47 eV on average (23% of those formation energies) and up to 1.0. A state with fewer than two unpaired electrons had our DFT code's light search for lower electronic states, and its standard one lowered none of 180 such states. In 139 defects, VASP's r²SCAN levels on the same structures differed by 0.02 eV on average (0.8% of the first layer's HSE06 gap). In 73 cases drawn at random, a wider search from another seed found a passivated form over 0.1 eV lower in r²SCAN for 21, by up to 3.44 eV (74% of its binding energy). In 69 cases, VASP's r²SCAN binding energy on the same structures differed by 0.03 eV on average (0.5%).", "notes": ["The stack was built round an H atom at this site, so a larger passivant may have less room than one that was there as the insulator grew.", "In each charge the search preferred forms in which the passivant stays as a cap on that atom. One with other bonds can be lower.", "The lone interstitial: In HSE06's charge +1 it brings the new bonds Si50–F291 and Si51–F291. In HSE06's charge −1 it brings the new bond Si61–F291.", "With the passivant: Other charges were tried only in r²SCAN, which gave none that HSE06 took up. This cell can't show a shallow level.", "With the passivant: The defect may have further levels in its own layer's wider gap, since a charge whose orbital lies in the bands of Si can't be kept on it here."], "conventions": "Edges, levels and orbitals count from each functional's own valence edge of Si, where that layer comes nearest to the bare defect, though a lone interstitial inside that layer counts from the edge at its own place. A built-in field makes that edge vary with depth, which moves any energy that changes the charge. A binding energy is what it takes to remove the passivant, and a reaction energy is negative where passivation gives energy off. An energy at an edge or at mid-gap has the Fermi level there in Si, and each defect in its lowest held charge. Atoms keep their numbers in the clean stack, added ones follow those, and z runs across the layers. Each near atom is at its periodic image nearest the defect, so a bond may cross the cell's edge. An IAO charge is an atom's charge in our DFT code's intrinsic atomic orbitals.", "band_edges_eV": {"HSE06": {"Si": {"valence": 0.0, "conduction": 1.13}, "amorphous HfO₂": {"valence": -2.58, "conduction": 2.97}, "amorphous SiO₂": {"valence": -3.59, "conduction": 3.88}}, "HISS": {"Si": {"valence": 0.0, "conduction": 1.41}, "amorphous HfO₂": {"valence": -2.96, "conduction": 3.4}, "amorphous SiO₂": {"valence": -4.07, "conduction": 4.47}}, "TASK": {"Si": {"valence": 0.0, "conduction": 1.0}, "amorphous HfO₂": {"valence": -2.33, "conduction": 2.98}, "amorphous SiO₂": {"valence": -3.37, "conduction": 5.13}}, "r²SCAN": {"Si": {"valence": 0.0, "conduction": 0.76}, "amorphous HfO₂": {"valence": -2.09, "conduction": 2.35}, "amorphous SiO₂": {"valence": -3.01, "conduction": 3.35}}, "G₀W₀ from HSE06, in the bulk crystal, on HSE06's scale, with no like correction to the defect's levels": {"known_error": "G₀W₀'s edges aren't shown to be better than the hybrids'. It has no vertex terms or vibrations, its gap of Si is 1.41 eV, or 26% over the 1.12 measured at room temperature, and a start from r²SCAN made seven crystals' gaps 6 to 15% narrower.", "Si": {"valence": -0.55, "conduction": 0.86}}}, "binding_energy_eV": {"against a free F atom": {"with both in charge 0": {"HSE06": 5.63, "HISS": 5.72, "r²SCAN": 5.74}, "at the valence edge": {"HSE06": 5.63, "HISS": 5.64, "r²SCAN": 5.74}, "at mid-gap": {"HSE06": 5.63, "HISS": 5.72, "r²SCAN": 5.74}, "at the conduction edge": {"HSE06": 5.39, "HISS": 5.55, "r²SCAN": 5.62}}, "against interstitial F, as found at one place 6.5 Å into the Si": {"at the valence edge, where HSE06 gives that the charge +1": {"HSE06": 2.55, "r²SCAN": 2.7}, "at mid-gap, where HSE06 gives that the charge +1": {"HSE06": 3.12, "r²SCAN": 3.08}, "at the conduction edge, where HSE06 gives that the charge −1": {"HSE06": 2.78, "r²SCAN": 2.91}}}, "reaction_energy_at_mid-gap_eV": {"exchanging atoms with F₂ molecules": {"HSE06": -4.85, "HISS": -5.07, "r²SCAN": -4.88}, "from HF, giving off 1/2 H₂": {"HSE06": -1.95, "HISS": -2.03, "r²SCAN": -2.06}}, "effect on the gap of Si": {"bare, it has a deep level in the gap; with the passivant, it is neutral across the gap": ["HSE06", "HISS", "r²SCAN"]}, "lowest_held_charges_as_the_Fermi_level_rises_through_that_gap": {"bare": {"HSE06": ["+1", "0", "−1"], "HISS": ["+1", "0", "−1"], "TASK": ["0", "−1"], "r²SCAN": ["0", "−1"]}, "passivated": {"HSE06": ["0"], "HISS": ["0"], "r²SCAN": ["0"]}}, "charge_transition_levels_eV": {"bare": {"+1/0": {"HSE06": 0.0, "HISS": 0.08, "TASK": -0.34, "r²SCAN": -0.2}, "0/−1": {"HSE06": 0.89, "HISS": 1.23, "TASK": 0.55, "r²SCAN": 0.65}}, "passivated": "No deep level was found."}, "agreement_of_the_functionals": {"spread_of_the_binding_energy_at_mid-gap": "0.11 eV, or 2% of HSE06's binding energy", "all_give_the_reaction_with_the_elements_one_sign": true, "all_give_one_effect_on_the_gap": true}, "bare_at_mid-gap_in_HSE06": [{"charge": "0", "net_spin_moment_mu_B": 1, "atoms": [{"atom": "Si12", "bonds_angstrom": {"Si11": 2.352, "Si21": 2.356, "Si10": 2.366}, "bond_angles_degrees": [108.8, 108.9, 118.7], "iao_charge": -0.1, "iao_charge_in_the_clean_stack": 0.01}], "largest_move_of_a_host_atom_angstrom": {"within 5 Å": 0.08, "beyond": 0.01}, "hirshfeld_spins": {"Si12": 0.59}, "hyperfine_couplings_MHz": [{"atom": "Si12", "isotope": "Si-29", "isotropic": -234.2, "principal_values": [-372.8, -165.9, -164.0]}, {"atom": "Si22", "isotope": "Si-29", "isotropic": -41.6, "principal_values": [-51.2, -37.5, -36.1]}, {"atom": "Si23", "isotope": "Si-29", "isotropic": -34.9, "principal_values": [-45.0, -30.4, -29.1]}, {"atom": "Si21", "isotope": "Si-29", "isotropic": 12.6, "principal_values": [11.7, 12.0, 14.0]}], "localised_orbitals": [{"eV": -0.2, "spin": "up", "filling": 1.0, "share_on_the_near_atoms": 0.58, "largest_shares": {"Si12": 0.29}}, {"eV": 1.23, "spin": "down", "filling": 0.0, "share_on_the_near_atoms": 0.75, "largest_shares": {"Si12": 0.42}}], "included_correction_for_periodic_images_eV": 0.0}], "passivated_in_HSE06": [{"charge": "0", "net_spin_moment_mu_B": 0, "atoms": [{"atom": "F291", "bonds_angstrom": {"Si12": 1.615}, "iao_charge": -0.55}, {"atom": "Si12", "bonds_angstrom": {"F291": 1.615, "Si11": 2.372, "Si21": 2.387, "Si10": 2.389}, "bond_angles_degrees": [107.1, 107.3, 107.5, 107.7, 109.8, 117.0], "iao_charge": 0.57, "iao_charge_in_the_clean_stack": 0.01}], "new_bonds_angstrom": {"Si12–F291": 1.61}, "largest_move_of_a_host_atom_angstrom": {"within 5 Å": 0.02, "beyond": 0.02}, "included_correction_for_periodic_images_eV": 0.0, "near_atoms_angstrom": {"F291": [-0.48, -0.03, -0.65], "Si12": [0.48, 0.03, 0.65], "Si11": [1.78, -1.96, 0.66], "Si21": [-0.94, -0.03, 2.57], "Si10": [1.66, 2.1, 0.71], "O119": [2.84, -1.93, -0.6], "O112": [-2.86, 2.15, -0.8], "O118": [2.59, 2.54, -0.59], "Si17": [-2.32, -1.98, 2.46], "Si16": [-2.36, 1.86, 2.59], "Si9": [0.25, 3.99, 0.89], "Si4": [-3.7, 1.92, 0.62], "O113": [-3.32, -2.4, -1.02], "O139": [-1.61, -0.4, -4.13], "Si22": [3.08, 1.91, 2.64], "Si23": [3.09, -1.96, 2.66], "Si32": [0.37, -0.05, 4.54], "Si192": [-3.31, 2.23, -2.36], "O138": [-3.6, 0.72, -2.84]}}], "higher_forms_with_the_passivant": {"charge 0": {"r²SCAN": [{"eV_higher": 0.7, "net_spin_moment_mu_B": 0, "new_bonds_angstrom": {"Si7–O119": 1.62, "Si11–Si141": 2.41, "Si12–F291": 1.62}, "broken_bonds_angstrom": {"Si7–Si11": 3.06, "O119–Si141": 3.39}}]}}, "charges_tried_and_not_held_with_the_passivant": {"r²SCAN": {"−1": "an electron lay in the stack's own empty states, wholly or in part", "−2": "an electron lay in the stack's own empty states, wholly or in part"}}, "run_times": ["r²SCAN relaxation in our DFT code (290 atoms): 198 s on 16 vCPUs (AMD EPYC).", "search of the defect's forms with the learned potential PET-MAD, 5 runs (289 to 291 atoms): 256 to 376 s each on 16 vCPUs (AMD EPYC, Intel Xeon).", "r²SCAN single point with a search for lower states in our DFT code (290 atoms): 184 s on 32 vCPUs (AMD EPYC).", "r²SCAN rough single points on the proposed forms in our DFT code, 10 runs (289 to 291 atoms): 63 to 539 s each on 16 vCPUs (AMD EPYC 9755, Intel Xeon 6975P-C, Intel Xeon Platinum 8259CL).", "r²SCAN relaxation in our DFT code, 30 runs (289 to 291 atoms): 13 to 42 s each on one H100.", "r²SCAN single point with a search for lower states in our DFT code, 7 runs (289 to 291 atoms): 19 to 30 s each on one H100.", "HSE06 relaxation in our DFT code (290 atoms): 464 s on 32 vCPUs (AMD EPYC).", "HSE06 single point with a search for lower states in our DFT code (290 atoms): 86 s on one H200.", "HSE06 relaxation in our DFT code, 8 runs (289 to 291 atoms): 19 to 54 s each on one H100.", "HSE06 single point with a search for lower states in our DFT code, 7 runs (289 to 291 atoms): 63 to 74 s each on one H100.", "HISS single point with a search for lower states in our DFT code, 4 runs (289 to 290 atoms): 80 to 95 s each on one H100.", "HISS single point with a search for lower states in our DFT code (290 atoms): 100 s on one H200.", "TASK single point with a search for lower states in our DFT code, 3 runs (289 atoms): 20 to 33 s each on one H100.", "TASK single point with a search for lower states in our DFT code (290 atoms): 185 s on 32 vCPUs (AMD EPYC).", "relaxations with a learned potential, and not DFT, 8 runs (290 to 291 atoms): 5 to 12 s each on one shared H100."]}